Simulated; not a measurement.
{"material": "HfO2 with Ca on 3.12% of the cation sites and compensating vacancies on 1.56% of the O sites, as a (001) film at 0% biaxial strain", "wanted": "its permittivity, stiffness and piezoelectric constants", "series": ["Fluorite oxides with 1 Ca on cation sites and 1 anion vacancy, in a cell of 32 formula units, as a (001) film at 0% strain: the host changes", "HfO2 with 1 X on cation sites and 1 anion vacancy, in a cell of 32 formula units, as a (001) film at 0% strain: the element X changes", "HfO2 with n Ca on cation sites and n anion vacancies, in a cell of 32 formula units, as a (001) film at 0% strain: the number n changes", "HfO2 with 1 Ca on cation sites and 1 anion vacancy, in a cell of 32 formula units, as a (001) film: the strain changes"], "method": "Plane-wave PAW DFT in our DFT code, at 0 K, in a neutral periodic cell of 32 formula units, Hf31CaO63, with a smooth cutoff centred at 570 eV (510 in HSE06). Structures were searched with the learned potential PET-MAD, and relaxed on the forces of r²SCAN+rVV10. The cations are in one fixed quasi-random arrangement. Vacancies and guest anions are on the lowest sites that a search of each stress-free phase found. The search for the tetragonal phase leans against forms in which Hf and Zr lose their eighth bond, so such a form can lie lower. The film is a bulk cell with no surfaces, whose plane is held at this strain from the same composition's stress-free polar phase (positive is tensile). It can stretch and shear out of that plane. The other phases are clamped to that plane, each in the lowest of the orientations that fit it best. One that wasn't found may last in an orientation that fits less well. Values in r²SCAN, PBEsol and LDA are each relaxed again in that functional, on its own lattice. Gaps are between the last filled and the first empty level on four k-points that include Γ, after a search for lower electronic states, and HSE06's are on the r²SCAN+rVV10 structures. Optical permittivities and Born charges are by perturbation theory, on k-points that our DFT code refines. The ions' harmonic response, the stiffness and the Berry phases are by finite differences on the k-point (¼, ¼, ¼).", "definitions": "Permittivities are relative and at fixed strain, stiffnesses are at fixed field, and piezoelectric constants are the proper ones. All are those of one domain, with no part from moving walls, hopping defects or a change of phase. Axes 1, 2 and 3 are x, y and z, which lie along or near each cell's a, b and c. In the polar phase a is the long axis, and c points along the polarisation as counted from the fluorite structure. The tetragonal phase has a cell like the fluorite's, and its fourfold axis is that of its largest shift, which is usually a. d33f is along the normal of the film, with the plane across it clamped. A mean is a third of the trace. Stiffnesses are the slopes of the stress in the strained state, and C13 is that of σ3. The effective polar frequency is that at which one vibration with all the Born charges' strength would give the ions' part of the permittivity. The shifts are means along axis 3, for a field or a strain along it, and linearity is tested only there. Coordinations are Hoppe's effective ones.", "known_errors": ["Mean errors of r²SCAN+rVV10 against measurements at room temperature, with marks that were set beforehand: monoclinic and polar fluorites' static permittivity, 17% on 4 values (mark 25%); bulk yttria-stabilised zirconia's static permittivity, 21% on 4 values (mark 20%) and 44% on 1 change with doping, which misses; doped tetragonal and cubic films' static permittivity, 41% on 6 values (mark 25%), which misses; yttria-stabilised zirconia's optical permittivity, 9% on 1 value (mark 10%).", "For HfO2 and its alloys alone, the sizes were off by these amounts: static permittivity −31 to +145% (8 values).", "For ZrO2 and its alloys alone, the sizes were off by these amounts: static permittivity −11 to +27% (6 values); optical permittivity +9% (1 value).", "Laboratories differ by up to about half on these permittivities. Stiffnesses, piezoelectric constants, strained films and uncompensated vacancies weren't checked against measurements.", "Against denser k-meshes, in one or two doped cells, the semilocal permittivities, stiffnesses and e33 moved by 0.2% at most, and the shears' e by under 2%, but the one k-point splits tetragonal HfO2's two equal principal values by up to 6%.", "In 16 polar cells VASP, along our DFT code's patterns of shifts, differed on average by 2.9% in the ions' part of ε33, 3.7% in e33 and 0.6% in C33.", "In 3 doped hafnias, the standard deviation between two or three quasi-random arrangements was 0 to 2% in the monoclinic phase's mean static permittivity, 1 to 5% in the polar one's, 18 to 39% in the tetragonal one's and 7 to 43% in e33.", "In 5 doped zirconias, the standard deviation between two or three quasi-random arrangements was 0 to 1% in the monoclinic phase's mean static permittivity, 1 to 10% in the polar one's, 2 to 7% in the tetragonal one's and 3 to 32% in e33."], "doubts": ["Some of these results are doubtful; see the notes after them."], "phases": {"polar orthorhombic (Pca2₁)": {"mean_static_permittivity": {"r²SCAN+rVV10": 20.8, "r²SCAN": 21.5, "PBEsol": 22.2, "LDA": 21.0}, "static_permittivity_normal_to_the_film": {"r²SCAN+rVV10": 21.7, "r²SCAN": 22.4, "PBEsol": 22.7, "LDA": 21.4}, "static_permittivity_11_22_33": {"r²SCAN+rVV10": [18.7, 22.1, 21.7], "r²SCAN": [19.2, 23.0, 22.4], "PBEsol": [19.9, 23.9, 22.7], "LDA": [18.9, 22.7, 21.4]}, "mean_optical_permittivity": {"r²SCAN+rVV10": 4.67, "r²SCAN": 4.65, "PBEsol": 5.07, "LDA": 5.09}, "e33_C_per_m2": {"r²SCAN+rVV10": -1.3, "r²SCAN": -1.17, "PBEsol": -1.22, "LDA": -1.36}, "e31_C_per_m2": {"r²SCAN+rVV10": -1.35, "r²SCAN": -1.61, "PBEsol": -1.33, "LDA": -1.05}, "e32_C_per_m2": {"r²SCAN+rVV10": -1.43, "r²SCAN": -1.43, "PBEsol": -1.38, "LDA": -1.34}, "e15_C_per_m2": {"r²SCAN+rVV10": -0.2, "r²SCAN": -0.26, "PBEsol": -0.2, "LDA": -0.13}, "e24_C_per_m2": {"r²SCAN+rVV10": 0.58, "r²SCAN": 0.57, "PBEsol": 0.62, "LDA": 0.66}, "d33f_pm_per_V": {"r²SCAN+rVV10": -3.26, "r²SCAN": -2.94, "PBEsol": -3.21, "LDA": -3.44}, "C11_C22_C33_GPa": {"r²SCAN+rVV10": [395, 400, 397], "r²SCAN": [373, 399, 398], "PBEsol": [376, 382, 380], "LDA": [412, 401, 395]}, "C23_C13_C12_GPa": {"r²SCAN+rVV10": [131, 120, 154], "r²SCAN": [130, 111, 144], "PBEsol": [128, 118, 149], "LDA": [137, 135, 168]}, "C44_C55_C66_GPa": {"r²SCAN+rVV10": [93, 90, 128], "r²SCAN": [92, 85, 124], "PBEsol": [86, 84, 121], "LDA": [91, 93, 130]}, "gap_eV": {"r²SCAN+rVV10": 4.05, "r²SCAN": 4.13, "PBEsol": 3.65, "LDA": 3.59, "HSE06": 5.21}, "lattice_constants_A": {"r²SCAN+rVV10": [5.235, 5.021, 5.063], "r²SCAN": [5.251, 5.034, 5.078], "PBEsol": [5.232, 5.021, 5.062], "LDA": [5.185, 4.981, 5.017]}, "what_explains_them_in_r²SCAN+rVV10": {"volume_per_cation_site_A3": 33.28, "density_g_per_cm3": 10.263, "by_element": {"Ca": {"coordination": 5.9, "bond_A": 2.293, "bader_charge_e": 1.58, "mean_born_charge_e": 2.55, "shift_against_O_pm_per_MV_per_cm": 0.79, "shift_against_O_pm_per_percent_of_strain": -1.89}, "Hf": {"coordination": 6.7, "bond_A": 2.128, "bader_charge_e": 2.73, "mean_born_charge_e": 5.17, "shift_against_O_pm_per_MV_per_cm": 0.71, "shift_against_O_pm_per_percent_of_strain": -0.96}, "O": {"coordination": 3.4, "bond_A": 2.13, "bader_charge_e": -1.37, "mean_born_charge_e": -2.58}}, "mean_stress_in_the_plane_GPa": 0.0, "anions'_mean_polar_shift_A": 0.277, "vacancies'_and_guest_anions'_sites": [{"what": "anion vacancy", "bonded_sites": ["Ca", "Hf", "Hf"], "nearest_dopant_A": 2.0}], "effective_polar_frequency_per_cm": 308, "ions'_part_of_the_permittivity_33": {"linear": 17.1, "between fields of ±1 MV/cm": 17.1}, "with_the_ions_clamped": {"e33_C_per_m2": 0.58, "C33_GPa": 444}, "ions'_part_of_e33_C_per_m2": {"linear": -1.88, "between strains of ±0.5%": -1.88}}}, "tetragonal (P4₂/nmc)": {"orientation": "It has its fourfold axis in the film's plane.", "mean_static_permittivity": {"r²SCAN+rVV10": 138.9, "r²SCAN": 42.7, "PBEsol": 114.1, "LDA": 71.9}, "static_permittivity_normal_to_the_film": {"r²SCAN+rVV10": 233.4, "r²SCAN": 56.6, "PBEsol": 196.6, "LDA": 100.8}, "static_permittivity's_principal_values": {"r²SCAN+rVV10": [18.9, 76.0, 321.9], "r²SCAN": [23.8, 40.8, 63.6], "PBEsol": [20.3, 86.0, 236.0], "LDA": [19.5, 94.1, 102.1]}, "mean_optical_permittivity": {"r²SCAN+rVV10": 4.68, "r²SCAN": 4.64, "PBEsol": 5.08, "LDA": 5.12}, "gap_eV": {"r²SCAN+rVV10": 4.64, "r²SCAN": 4.79, "PBEsol": 4.17, "LDA": 4.1, "HSE06": 5.81}, "lattice_constants_A": {"r²SCAN+rVV10": [5.235, 5.021, 5.061], "r²SCAN": [5.251, 5.034, 5.088], "PBEsol": [5.232, 5.021, 5.058], "LDA": [5.185, 4.981, 5.008]}, "share_of_Hf_and_Zr_with_eight_bonds_of_those_that_vacancies_allow": {"r²SCAN+rVV10": 0.88, "r²SCAN": 0.44, "PBEsol": 0.85, "LDA": 1.0}, "what_explains_them_in_r²SCAN+rVV10": {"angles_deg": [89.9, 89.9, 90.0], "volume_per_cation_site_A3": 33.26, "density_g_per_cm3": 10.269, "by_element": {"Ca": {"coordination": 6.5, "bond_A": 2.327, "bader_charge_e": 1.59, "mean_born_charge_e": 2.54, "shift_against_O_pm_per_MV_per_cm": 14.66}, "Hf": {"coordination": 6.4, "bond_A": 2.127, "bader_charge_e": 2.73, "mean_born_charge_e": 5.22, "shift_against_O_pm_per_MV_per_cm": 13.25}, "O": {"coordination": 3.2, "bond_A": 2.13, "bader_charge_e": -1.37, "mean_born_charge_e": -2.61}}, "mean_stress_in_the_plane_GPa": 0.4, "anions'_mean_tetragonal_shift_along_a_b_c_A": [0.28, 0.01, 0.01], "vacancies'_and_guest_anions'_sites": [{"what": "anion vacancy", "bonded_sites": ["Ca", "Hf", "Hf", "Hf"], "nearest_dopant_A": 2.1}], "effective_polar_frequency_per_cm": 107, "ions'_part_of_the_permittivity_33": {"linear": 228.6, "between fields of ±1 MV/cm": 298.7}}}, "monoclinic (P2₁/c)": {"orientation": "It has its long axis (when stress-free) along the film's normal and its twofold axis in the film's plane.", "mean_static_permittivity": {"r²SCAN+rVV10": 17.1, "r²SCAN": 17.5, "PBEsol": 18.0, "LDA": 17.2}, "static_permittivity_normal_to_the_film": {"r²SCAN+rVV10": 14.6, "r²SCAN": 15.0, "PBEsol": 15.3, "LDA": 14.5}, "static_permittivity's_principal_values": {"r²SCAN+rVV10": [14.2, 18.3, 18.7], "r²SCAN": [14.6, 18.9, 19.1], "PBEsol": [14.9, 19.4, 19.8], "LDA": [14.2, 18.4, 19.0]}, "mean_optical_permittivity": {"r²SCAN+rVV10": 4.54, "r²SCAN": 4.51, "PBEsol": 4.91, "LDA": 4.94}, "gap_eV": {"r²SCAN+rVV10": 4.29, "r²SCAN": 4.39, "PBEsol": 3.87, "LDA": 3.79, "HSE06": 5.45}, "lattice_constants_A": {"r²SCAN+rVV10": [5.235, 5.021, 5.26], "r²SCAN": [5.251, 5.034, 5.29], "PBEsol": [5.232, 5.021, 5.274], "LDA": [5.185, 4.981, 5.225]}, "what_explains_them_in_r²SCAN+rVV10": {"angles_deg": [98.7, 90.0, 90.0], "volume_per_cation_site_A3": 34.17, "density_g_per_cm3": 9.994, "by_element": {"Ca": {"coordination": 5.9, "bond_A": 2.265, "bader_charge_e": 1.57, "mean_born_charge_e": 2.55, "shift_against_O_pm_per_MV_per_cm": 0.44}, "Hf": {"coordination": 6.6, "bond_A": 2.122, "bader_charge_e": 2.72, "mean_born_charge_e": 5.1, "shift_against_O_pm_per_MV_per_cm": 0.41}, "O": {"coordination": 3.4, "bond_A": 2.125, "bader_charge_e": -1.36, "mean_born_charge_e": -2.55}}, "mean_stress_in_the_plane_GPa": -0.9, "vacancies'_and_guest_anions'_sites": [{"what": "anion vacancy", "bonded_sites": ["Ca", "Hf", "Hf"], "nearest_dopant_A": 2.1}], "effective_polar_frequency_per_cm": 345, "ions'_part_of_the_permittivity_33": {"linear": 10.2, "between fields of ±1 MV/cm": 10.2}}}}, "r²SCAN+rVV10_structure_of_the_polar_phase": {"cell_A": [[10.47, 0.0, 0.0], [0.0, 10.042, 0.0], [-0.011, 0.014, 10.127]], "fractional_positions": {"Ca": "0.9879 0.9922 0.9949", "Hf": "0.9822 0.9906 0.5018; 0.0146 0.7593 0.7526; 0.0146 0.7592 0.2493; 0.9835 0.4871 0.9975; 0.9815 0.4954 0.5037; 0.0150 0.2586 0.7465; 0.0096 0.2673 0.2682; 0.7674 0.9895 0.7495; 0.7682 0.9904 0.2480; 0.7365 0.7607 0.0016; 0.7331 0.7601 0.5002; 0.7652 0.4902 0.7513; 0.7654 0.4933 0.2483; 0.7324 0.2554 0.0006; 0.7301 0.2565 0.5000; 0.4826 0.9888 0.0008; 0.4817 0.9894 0.5009; 0.5173 0.7584 0.7505; 0.5162 0.7598 0.2511; 0.4888 0.4948 0.9986; 0.4831 0.4916 0.4982; 0.5175 0.2575 0.7485; 0.5162 0.2573 0.2501; 0.2636 0.9863 0.7538; 0.2633 0.9885 0.2531; 0.2328 0.7574 0.0004; 0.2315 0.7586 0.5004; 0.2661 0.4939 0.7465; 0.2658 0.4915 0.2464; 0.2515 0.2631 0.9894; 0.2350 0.2575 0.4986", "O": "0.8640 0.8490 0.8703; 0.8817 0.8531 0.6239; 0.8672 0.8564 0.3773; 0.8740 0.8427 0.1307; 0.9343 0.5849 0.8191; 0.8145 0.5901 0.5708; 0.9322 0.5888 0.3214; 0.8147 0.5837 0.0652; 0.8673 0.3503 0.8762; 0.8811 0.3553 0.6252; 0.8646 0.3564 0.3784; 0.8886 0.3527 0.1279; 0.9288 0.0913 0.7972; 0.8115 0.0859 0.5610; 0.9364 0.0890 0.3160; 0.8163 0.0977 0.0781; 0.6156 0.8951 0.8766; 0.6310 0.8943 0.6251; 0.6155 0.8945 0.3757; 0.6306 0.8974 0.1253; 0.6820 0.6583 0.8192; 0.5645 0.6605 0.5676; 0.6829 0.6600 0.3192; 0.5666 0.6614 0.0714; 0.6170 0.3945 0.8737; 0.6320 0.3944 0.6245; 0.6154 0.3949 0.3742; 0.6356 0.3929 0.1246; 0.6799 0.1576 0.8208; 0.5639 0.1589 0.5703; 0.6818 0.1601 0.3197; 0.5601 0.1603 0.0687; 0.3693 0.8531 0.8767; 0.3805 0.8547 0.6272; 0.3664 0.8532 0.3768; 0.3835 0.8555 0.1260; 0.4337 0.5903 0.8188; 0.3159 0.5896 0.5681; 0.4314 0.5880 0.3160; 0.3148 0.5839 0.0665; 0.3717 0.3581 0.8691; 0.3835 0.3539 0.6214; 0.3643 0.3549 0.3708; 0.3886 0.3568 0.1211; 0.4256 0.0943 0.8254; 0.3137 0.0895 0.5726; 0.4308 0.0896 0.3213; 0.3013 0.0887 0.0716; 0.1253 0.8839 0.8708; 0.1302 0.8964 0.6247; 0.1155 0.8938 0.3771; 0.1378 0.8843 0.1311; 0.1816 0.6545 0.8208; 0.0660 0.6606 0.5719; 0.1838 0.6575 0.3220; 0.0697 0.6476 0.0760; 0.1211 0.3926 0.8757; 0.1340 0.3939 0.6243; 0.1158 0.3998 0.3765; 0.1323 0.3577 0.1230; 0.1726 0.1518 0.8349; 0.0646 0.1643 0.5636; 0.1786 0.1593 0.3172"}}, "notes_on_the_results": {"doubts": ["In r²SCAN the tetragonal cell has distorted with the cell's own period, and only 44% of the Hf and Zr that could have eight bonds keep them. That can halve its permittivity. The other methods are in a less distorted form.", "The tetragonal phase's ions don't respond linearly to fields of ±1 MV/cm in r²SCAN+rVV10, so its linear values may hold only for much smaller ones.", "The methods disagree widely on the tetragonal phase's mean static permittivity: from 42.7 to 138.9.", "The tetragonal phase's atoms moved further after its cell was relaxed, which leaves a stress of 0.4 GPa in r²SCAN."]}, "run_times": ["one phase's search with PET-MAD, and its r²SCAN+rVV10 relaxations in our DFT code, 6 runs (95 atoms): 601 to 2,834 s each on 4 vCPUs (AMD EPYC).", "one phase's r²SCAN+rVV10 relaxations in our DFT code as a clamped film, with starts and steps from PET-MAD, 3 runs (95 atoms): 102 to 595 s each on 8 vCPUs (AMD EPYC).", "r²SCAN+rVV10 relaxations and responses to fields and strains, for 3 phases, in our DFT code (95 atoms): 2,994 s on 16 vCPUs (AMD EPYC).", "the phases relaxed again in r²SCAN, in our DFT code, with steps from PET-MAD (95 atoms): 187 s on 8 vCPUs (AMD EPYC).", "r²SCAN relaxations and responses to fields and strains, for 3 phases, in our DFT code (95 atoms): 1,681 s on 16 vCPUs (AMD EPYC).", "the phases relaxed again in PBEsol, in our DFT code, with steps from PET-MAD (95 atoms): 199 s on 8 vCPUs (AMD EPYC).", "PBEsol relaxations and responses to fields and strains, for 3 phases, in our DFT code (95 atoms): 2,103 s on 16 vCPUs (AMD EPYC).", "the phases relaxed again in LDA, in our DFT code, with steps from PET-MAD (95 atoms): 255 s on 8 vCPUs (AMD EPYC).", "LDA relaxations and responses to fields and strains, for 3 phases, in our DFT code (95 atoms): 1,543 s on 16 vCPUs (AMD EPYC).", "HSE06 single points in our DFT code, with a search for lower electronic states (95 atoms): 35 s on one H200."]}